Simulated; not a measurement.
{"formula": "Y2Mo4Cu3C3", "space_group": "C2/c", "property": "Bader charges", "method": {"name": "r²SCAN, with Bader's analysis of the density", "program": "our DFT code", "known_error": "In our tests on over 100 crystals, our DFT code's and VASP's mean charges of an element differed by 0.01 e in the median, and by about 0.3 e at most, in perchlorates, where our DFT code's match a calculation with all the electrons."}, "notes": ["Sites are numbered by element in the order of the structure's list, and are given only where an element's atoms differ by 0.05 e or more.", "A Bader charge is not an oxidation state: in a salt it's usually smaller, and in an alloy it also counts how the atoms share the space.", "Our own script averages the atoms' charges, and gives any maximum of the density on a bond between two like atoms of a non-metal or metalloid to those atoms.", "Electrons between the atoms, as in an electride, count as an atom's unless the density has a maximum there."], "values": {"mean_charges_e": {"Y": 1.69, "Mo": 0.83, "Cu": -0.66, "C": -1.57}, "charges_of_unlike_sites_e": {"C1": -1.62, "C2": -1.55}, "mean_basin_volumes_Å3": {"Y": 14.2, "Mo": 14.6, "Cu": 16.9, "C": 10.8}}, "structure": {"cell": {"a": 9.399, "b": 5.435, "c": 13.703, "beta": 104.09}, "sites": [["Y", "8f", 0.0368, 0.0816, 0.876], ["Mo", "8f", 0.1114, 0.4023, 0.0801], ["Mo", "8f", 0.2291, 0.4225, 0.4198], ["Cu", "4e", 0, 0.4168, 0.25], ["Cu", "8f", 0.2484, 0.1602, 0.2529], ["C", "4c", 0.25, 0.25, 0], ["C", "8f", 0.087, 0.2615, 0.4996]], "relaxed_in": "r²SCAN", "starting_structure": "a calculated one from the Open Quantum Materials Database"}, "ground_state": {"method": "r²SCAN", "program": "our DFT code", "energy_above_hull_meV_per_atom": 72, "magnetic_order": "none"}, "run_times": {"this_property": ["Our DFT code, r²SCAN single point with Bader charges (24 atoms, 300 k-points): 87 s on 16 vCPUs (Intel Xeon)."]}}